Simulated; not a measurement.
{"formula": "Au2PtIn", "space_group": "P4/mmm", "property": "Mössbauer parameters", "of": {"nucleus": "197Au"}, "method": {"name": "r²SCAN", "program": "dft", "known_error": "Those of linear gold(I) were 11 to 38% too small, and those of square-planar gold(III) up to 1.9 mm/s off, most of all where the measured one is near zero."}, "notes": ["Spin–orbit coupling is left out, which can move the gradients at and beside Au, Pt and In. In our tests it moved some heavy elements' by next to nothing, and Bi's in Bi₂Se₃ by over half."], "structure": {"cell": {"a": 4.088, "c": 4.188}, "sites": [["Au", "2e", 0, 0.5, 0.5], ["Pt", "1a", 0, 0, 0], ["In", "1c", 0.5, 0.5, 0]], "relaxed_in": "r²SCAN", "starting_structure": "a calculated one from the Alexandria database"}, "values": {"sites": {"Au": {"isomer_shift_mm_per_s": null, "quadrupole_splitting_mm_per_s": -1.52, "Vzz_1e21_V_per_m2": -13.1, "asymmetry": 0.79, "Vzz_axis": "at right angles to c"}}}, "ground_state": {"method": "r²SCAN", "program": "dft", "energy_above_hull_meV_per_atom": 86, "magnetic_order": "none"}, "notes_on_the_results": {"notes": ["The parameters are for atoms at rest. Velocities are for the γ ray of 77.3 keV. The splitting has the sign of eQVzz, for the ground level's tabulated quadrupole moment Q of +547 mb (Stone, IAEA, INDC(NDS)-0833, 2021).", "At Au the isomer shift comes out as −0.06 mm/s.", "By Löwdin's projections in the DFT code, Au's d orbitals hold 9.69 electrons, and dxy + dx²−y² − (dxz + dyz)/2 − dz² is −0.03, with z along the axis of Vzz. These counts move charge from anions to cations, so they compare only between sites with like neighbours, and to about 0.03 electron. A positive imbalance makes Vzz more positive, but uneven p orbitals, which aren't counted, often outweigh it.", "The isomer shift is against a source in Pt, from the density at the nucleus by a straight line that is fitted to the measured shifts of 12 sites. It misses those by nearly a fifth of their range, so the shift isn't given as a value."]}, "run_times": {"this_property": ["r²SCAN single point with electric field gradients (4 atoms, 14,112 k-points): 2.8 min on 4 vCPUs (Intel Xeon).", "r²SCAN single point with electric field gradients on a coarser k-mesh as a check (4 atoms, 5,488 k-points): 60 s on 4 vCPUs (Intel Xeon).", "r²SCAN single point (4 atoms, 2,816 k-points): 37 s on 4 vCPUs (Intel Xeon).", "Together these used 18 vCPU-minutes."]}}